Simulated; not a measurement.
{"step": "N2O* → NO* + N*", "covered_by": "N(CH3)2*, 5 in the cell, or 4.5 a nm²", "face": "Mo(110)", "about": "Part of a network of reactions for the thermal atomic layer deposition of Mo on itself. The slab was cut from the crystal at rev-vdW-DF2's lattice (a = 3.149 Å), and is 6.7 Å thick, with its lowest 50% of atoms held. In rev-vdW-DF2's tests of this slab with Cl, CO and an adatom, a finer k-mesh than the energies' moved an energy of adsorption by up to 0.03 eV (1.5%), a wider cell (where the site was the same) by 0.02 eV (0.8%), and more held layers by 0.02 eV (0.9%), where the percentages are of those energies' mean size. ", "method": "Plane-wave PAW DFT in our DFT code. rev-vdW-DF2 made the structures and vibrations, from starts that learned potentials proposed, and r²SCAN+rVV10, optB88-vdW and RPBE are single points on those structures. optB88-vdW is close kin to rev-vdW-DF2, so their agreement shows little. RPBE has no dispersion, so it binds large fragments too weakly, to the slab and to each other. A star marks what is adsorbed. Energies are electronic, with no zero-point energy unless they say so. PET-MAD ran with D3 dispersion. The slab is Mo64, with its lowest 32 atoms held, in a cell of 1.12 nm² by 22.5 Å, with a dipole correction. Its k-mesh is 2×2 shifted for structures and 3×3 for energies, which are extrapolated from a Gaussian smearing of 0.2 eV. Each energy had a search for lower electronic states. rev-vdW-DF2's also tested for a magnet, and the other methods have spin only where it found one. In a bond or a structure the slab's atoms are marked (s) and the layer's (l), and z is from the slab's highest atom under the layer alone. Atoms count as bonded within 1.22 times the sum of their covalent radii plus 0.1 Å, and hollows of different stacking aren't told apart. Wavenumbers are with the slab held still, so by the reduced mass the stretch of a bond to one of its atoms is too low, by up to about half where that atom is much the lighter. The layer is held still too, so the stretch of a heavy atom's bond to one of its light atoms can be several times too low. The layer's copies are spectators, and whatever the equation names is added to them. Every structure has that same count, which stay whole on the slab but are arranged anew, and its energy is taken against the layer alone, as its own search arranged it, which needn't be the lowest way. What is added can squeeze the spectators into the rest of a small cell, which can cost more than on a wide face at this coverage. Only a metal atom that is added, bare or in a complex, may bond to spectators, and not if one of its ligands is their like. Any other bond to one counts as another species, and so as another step. Whether such a layer would form, or last at a process's temperature, isn't tested here. Each reactant and product is at its lowest found, in a cell of its own with the whole layer. But N2O* was sought by landing the free molecule, so a lower form may lie behind a barrier. A path may pass through such a form, and the values still count from the given one.", "the_layer_alone_in_rev-vdW-DF2": {"copies_by_their_bonds": {"N to 2 Mo": 3, "H to 1 Mo; N to 2 Mo": 2}}, "search": "The learned potential PET-MAD began 18 scans and 40 guesses with the bonds half made, tried tops in 64 further arrangements of the spectators, and refined the lowest. DFT tried 2 of its lowest paths, and a lower one may exist. Moves between sites, of the spectators too, are taken to be faster than the step.", "known_errors": ["Against 15 barriers of small molecules on Ru, Rh, Ir and NiAl, derived from measurements (three are those of functionals that match molecular beams, one of them RPBE), the mean absolute error was 0.41 eV (46% of the mean size) in rev-vdW-DF2, 0.50 (55%) in r²SCAN+rVV10, 0.35 (39%) in optB88-vdW and 0.16 (18%) in RPBE. On average rev-vdW-DF2 put the 7 from the gas 0.56 eV (77%) too low, the 5 splittings on the surface 0.29 eV (31%) too low and the 3 recombinations 0.28 eV (22%) too high. In rev-vdW-DF2, 29 differences between them of over 0.2 eV (0.87 on average) were 58% off, and 86% had the right sign. So rev-vdW-DF2 missed our pass mark (0.2 eV and 25%, with differences under 50% off and 85% right in sign). RPBE met it. Trends between faces are barely tested. No measured case had a halogen, a precursor or a large ligand, or was on Mo or a silicide.", "That check is of clean faces. Among spectators only two values were checked, water's binding among O on Ru and CO's barrier to burning among O on Rh (with 0.44 of a layer, against the measured 0.5), and the mean absolute error was 0.18 eV (20% of the mean size) in rev-vdW-DF2, 0.33 (37%) in r²SCAN+rVV10, 0.18 (21%) in optB88-vdW and 0.27 (30%) in RPBE. These are too few for a pass.", "A lower arrangement may exist. A fragment that is no step's reactant has seldom had such a start.", "Of 161 random states and tops on covered faces, a search twice as long from another seed found one lower by over 0.1 eV for 29 (18%), by 1.12 eV at most, and only a higher one for 25. It found one for 1 of the 2 that had none.", "In 14 random cases with no spin in the narrower cells, VASP's r²SCAN+rVV10 gave the saddles' heights over their two ends within 0.008 eV of this program's on average (1.0% of their mean size), and 0.04 eV at worst."], "outcome": "On the lowest proposed path DFT found no saddle, and its start relaxed straight to the products. The top is no stationary point: DFT relaxed it with its reacting coordinates held where PET-MAD's path was highest, and with springs on any other bond within the adsorbate that was about to part.", "top_above_the_reactants_eV": {"covered": {"rev-vdW-DF2": 0.24, "r²SCAN+rVV10": 0.41, "optB88-vdW": 0.14, "RPBE": 0.04, "range": "0.37 eV, 178% of their mean size (0.27 eV without RPBE)"}}, "top_above_the_free_molecule_eV": {"covered": {"rev-vdW-DF2": -2.03, "r²SCAN+rVV10": -2.17, "optB88-vdW": -2.1, "RPBE": -0.87, "range": "1.30 eV, 73% of their mean size (0.14 eV without RPBE)", "signs": "agree"}}, "top_above_the_products_eV": {"covered": {"rev-vdW-DF2": 2.56, "r²SCAN+rVV10": 2.9, "optB88-vdW": 2.53, "RPBE": 2.22, "range": "0.68 eV, 27% of their mean size (0.37 eV without RPBE)"}}, "reaction_energy_eV": {"covered": {"rev-vdW-DF2": -2.32, "r²SCAN+rVV10": -2.5, "optB88-vdW": -2.39, "RPBE": -2.18, "range": "0.32 eV, 14% of their mean size (0.18 eV without RPBE)", "signs": "agree"}}, "rates": {"about": "By transition-state theory, at kT/h over the highest in free energy of the top and the two sides, with no tunnelling, diffusion or count of equivalent paths. Where two fragments meet, a constant is per site, and is to be multiplied by both coverages. The adsorbate's atoms vibrate harmonically on a rigid slab, with imaginary modes and those under 50 cm⁻¹ raised to that, which understates the entropy of what is loosely bound. They leave out the layer's own vibrations and the entropy of its arrangements.", "°C": [200, 300, 400], "forward": {"rev-vdW-DF2_zero_point_change_to_the_top_eV": -0.05, "rev-vdW-DF2_prefactor_over_the_top_at_300_°C_per_s": "4.3e+13", "log10_rate_constant_per_s": {"rev-vdW-DF2": [11.6, 12.0, 12.3], "r²SCAN+rVV10": [9.8, 10.5, 11.1], "optB88-vdW": [12.6, 12.8, 13.0], "RPBE": [13.0, 13.1, 13.1], "range": [3.2, 2.6, 2.0], "range_without_RPBE": [2.8, 2.3, 1.9]}}, "backward": {"rev-vdW-DF2_zero_point_change_to_the_top_eV": -0.01, "rev-vdW-DF2_prefactor_over_the_top_at_300_°C_per_s": "5.0e+13", "log10_rate_constant_per_s": {"rev-vdW-DF2": [-13.5, -8.7, -5.3], "r²SCAN+rVV10": [-17.1, -11.7, -7.9], "optB88-vdW": [-13.2, -8.4, -5.1], "RPBE": [-10.6, -6.4, -3.4], "range": [6.5, 5.3, 4.5], "range_without_RPBE": [3.9, 3.3, 2.8]}}, "from_the_gas": {"about": "Of an ideal gas that is trapped at every collision, and then either leaves or takes this step, on 15 sites a nm². It assumes a free way to where the path begins, which may be a ready hole in the layer, so the real chance may be orders of magnitude lower.", "collisions_per_site_and_s_at_10_Pa": [12000.0, 11000.0, 10000.0], "log10_chance_per_collision_if_the_way_in_is_free": {"rev-vdW-DF2": [0.0, 0.0, 0.0], "r²SCAN+rVV10": [0.0, 0.0, 0.0], "optB88-vdW": [0.0, 0.0, 0.0], "RPBE": [0.0, 0.0, 0.0], "range": [0.0, 0.0, 0.0], "range_without_RPBE": [0.0, 0.0, 0.0]}}}, "in_rev-vdW-DF2": {"apart": {"N2O*": "N to 3 Mo (×2)", "N*": "N to 3 Mo", "NO*": "N to 3 Mo; O to 2 Mo"}, "along_the_path": {"top": {"eV_against_the_top_on_the_structures_mesh": 0.0, "parting_N1–N2_Å": 1.64, "bonded": "N to 3 Mo; N to 1 Mo"}, "after": {"eV_against_the_top_on_the_structures_mesh": -1.85, "parting_N1–N2_Å": 2.98, "bonded": "N to 3 Mo; N to 2 Mo"}}, "at_the_top": {"bonds_to_the_slab_Å": {"N1–Mo(s)": [2.03, 2.1, 2.16], "N2–Mo(s)": [1.95]}, "own_bonds_Å": {"N1–N2": 1.64, "N2–O3": 1.21}, "bader_charge_e": -1.44, "bader_charges_e": {"N1": -0.96, "N2": 0.0, "O3": -0.48}, "work_function_eV": {"the_layer_alone": 3.08, "with_it": 3.41}, "wavenumbers_cm-1": "384i 42 158 313 350 400 435 600 1483", "to_the_nearest_spectators_Å": ["N1–H(l) 2.75", "O3–H(l) 2.89", "N1–C(l) 2.95"]}}, "notes": ["The clean face's top is no saddle."], "doubts": ["The barrier to getting through the layer from the gas has no estimate here, and may be what limits this step.", "Some of these results are doubtful; see the notes after them."], "notes_on_the_results": {"doubts": ["In rev-vdW-DF2 2 of 6 starts of N2O* didn't stay as they were. The lowest of those became NO* + N*, 1.61 eV below the given state, which may be short-lived.", "On PET-MAD 12 of 56 starts of N2O* broke up, so it may split where it reaches the slab, as most of those starts put it in a ready hole in the layer. Its state is only the lowest that stayed whole.", "Another path has a saddle in rev-vdW-DF2, at +0.20 eV from this top."]}, "run_times": ["a search for a fragment's layers with the learned potential PET-MAD (136 atoms): 2,316 s on 16 vCPUs (AMD EPYC).", "anneals by molecular dynamics, and relaxations with a learned potential, and not DFT (109 atoms): 113 s on one shared H100.", "relaxations with a learned potential, and not DFT (109 atoms): 2 s on one shared H100.", "rev-vdW-DF2 relaxation of a slab in our DFT code, 5 runs (109 atoms): 74 to 230 s each on 16 vCPUs (AMD EPYC, Intel Xeon).", "rev-vdW-DF2 single point on a slab in our DFT code, with a search for lower electronic states, 4 runs (109 to 112 atoms): 26 to 389 s each on 16 vCPUs (AMD EPYC).", "a search for a fragment's poses with the learned potential PET-MAD (67 atoms): 565 s on 16 vCPUs (AMD EPYC).", "a search for a step's saddles with the learned potential PET-MAD, 2 runs (67 to 112 atoms): 1,146 to 1,902 s each on 16 vCPUs (AMD EPYC, Intel Xeon).", "a search for a fragment's poses among spectators with the learned potential PET-MAD (112 atoms): 1,599 s on 16 vCPUs (AMD EPYC).", "rev-vdW-DF2 search for a saddle and its ends in our DFT code, with the learned potential PET-MAD choosing the steps (112 atoms): 1,546 s on 16 vCPUs (AMD EPYC).", "r²SCAN+rVV10 single point on a slab in our DFT code, with a search for lower electronic states, 2 runs (109 to 112 atoms): 126 to 159 s each on 16 vCPUs (AMD EPYC).", "optB88-vdW single point on a slab in our DFT code, with a search for lower electronic states, 2 runs (109 to 112 atoms): 46 to 145 s each on 16 vCPUs (AMD EPYC, Intel Xeon).", "RPBE single point on a slab in our DFT code, with a search for lower electronic states, 2 runs (109 to 112 atoms): 58 to 134 s each on 16 vCPUs (AMD EPYC, Intel Xeon).", "rev-vdW-DF2 force constants of an adsorbate by finite differences in our DFT code (112 atoms): 282 s on 16 vCPUs (AMD EPYC)."]}